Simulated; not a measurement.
{"formula": "CeCo4B", "space_group": "P6/mmm", "property": "orbital make-up of the electronic states", "method": {"name": "r²SCAN, with Löwdin's projections of the states", "program": "our DFT code", "known_error": "In our tests on 61 crystals, our DFT code and VASP agreed within 0.05 eV on a centre and 1 point on a share nine times in ten, but another choice of orbitals often changes a share by 10 to 60% of itself, and typically moves a centre by 0.1 eV, or by 0.3 for an early metal's d and 0.7 for a metal's p."}, "notes": ["Our DFT code projects the states on free atoms' orbitals, made orthogonal by Löwdin's method, and our own script averages over energy, so counts and shares are approximate.", "A shell's centre is the mean energy of the middle 80% of its filled states, over all its element's atoms, and its marks are the means around their 10% and 90% points. Its count includes its share of the bonds, so a formally empty shell has one too.", "Energies are from the Fermi level, and states are counted down to −12 eV, or −17 for Ce 5d and B 2p. A shell may have gaps between its marks, so its centre is a mean and needn't be a level. Weight in a distant band can pull a mark far out, and the centre too.", "Densities of states are of both spins, and are converged to about 5%, except beside narrow peaks and in dips. Those at the Fermi level are averaged over about 0.1 eV, so beside a steep edge they take in its tail.", "The rest of the states lies in shells that aren't named, such as most elements' outer s, or in no orbital, as between the atoms. Most metals' empty p shells aren't projected on, so their neighbours' counts and shares take in part of that weight.", "The d shell of Ce is wide enough to take in part of the neighbours' states, so its weight in the filled states and at the Fermi level can be too high.", "These states are calculated without spin–orbit coupling, which would split Ce 4f.", "The remaining notes are on the crystal's structure and ground state.", "r²SCAN leaves the 4f electron of trivalent Ce at the Fermi level, which can make an insulator a metal. A partly filled 4f shell has several states in r²SCAN, and a calculation can end in one that is up to 0.1 eV per atom above the lowest. r²SCAN puts the magnetic metals Cr, Fe and Co too low in energy beside many of their compounds, so one that has been made can seem unstable, most of all where that element is among its competing phases.", "r²SCAN can give a metal moments that are too large, or that the real one lacks, and can choose the wrong order."], "structure": {"cell": {"a": 5.045, "c": 6.731}, "sites": [["Ce", "1a", 0, 0, 0], ["Ce", "1b", 0, 0, 0.5], ["Co", "2c", "1/3", "2/3", 0], ["Co", "6i", 0.5, 0, 0.2895], ["B", "2d", "1/3", "2/3", 0.5]], "relaxed_in": "r²SCAN", "starting_structure": "a measured one from the Crystallography Open Database"}, "values": {"filled_shells": {"Ce 5d": {"electrons_per_atom": 2.7, "centre_eV": -3.02, "lower_mark_eV": -6.3, "upper_mark_eV": -0.8}, "Ce 4f": {"electrons_per_atom": 1.1, "centre_eV": -0.93, "lower_mark_eV": -3.0, "upper_mark_eV": -0.1}, "Co 3d": {"electrons_per_atom": 7.8, "centre_eV": -2.38, "lower_mark_eV": -4.4, "upper_mark_eV": -0.7}, "B 2p": {"electrons_per_atom": 2.6, "centre_eV": -4.13, "lower_mark_eV": -6.3, "upper_mark_eV": -1.5}}, "states_at_the_fermi_level_per_eV_per_atom": 0.84, "mean_states_per_eV_per_atom_in_ranges_from_the_fermi_level": {"−1.5 to 0 eV": 1.13, "−0.3 to 0 eV": 0.85, "0 to 0.3 eV": 1.25, "0 to 1.5 eV": 1.92}, "shares_at_the_fermi_level_percent": {"Co 3d": 56, "Ce 4f": 23, "Ce 5d": 10, "B 2p": 4, "the rest": 7}, "states_at_the_fermi_level_per_eV_per_atom_of_its_element": {"Ce 5d": 0.52, "Ce 4f": 1.17, "Co 3d": 0.7, "B 2p": 0.2}}, "ground_state": {"method": "r²SCAN", "program": "our DFT code", "energy_above_hull_meV_per_atom": 40, "magnetic_order": "ferrimagnetic"}, "notes_on_the_results": {"notes": ["Within 1.5 eV of the Fermi level the density of states, per eV and atom and averaged over about 0.1 eV, is highest (3.38) at +0.95 eV. Within 1.5 eV of the Fermi level it is lowest (0.77) at −0.10 eV."]}, "run_times": {"this_property": ["Our DFT code, r²SCAN single point with density of states (12 atoms, 384 k-points, 2,250-point k-mesh for the density of states, spin-polarised): 48 s on 16 vCPUs (AMD EPYC)."]}}